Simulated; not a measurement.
{"material": "perovskite SrZrO₃, as a (001) film at −2% biaxial strain", "wanted": "its permittivity, soft modes and gap, as a capacitor's dielectric", "series": ["perovskite SrMO₃, as a (001) film at −2% biaxial strain: M changes", "perovskite SrZrO₃, as a (001) film under biaxial strain: the strain changes", "perovskite SrZrO₃, as a (hkl) film at −2% biaxial strain: the film's plane changes", "perovskite AZrO₃, as a (001) film at −2% biaxial strain: A changes"], "method": "Plane-wave PAW DFT in VASP 6.6.1 (a patched build, r10 and r13), at 0 K and without spin, in a neutral periodic cell, Sr₄Zr₄O₁₂. It has a cutoff of 600 eV, mostly the GW potentials, a correction for Pulay stress, and 16 k-points, moved a quarter of a step off Γ. The learned potential PET-MAD searched for distortions from 34 shaken starts, in 2 orientations, and PBEsol relaxed its lowest 3 minima and went on from the lowest. Each functional relaxed the atoms and the lattice itself, and went on downhill wherever a vibration at Γ was unstable, alone or with a strain, whose stiffness was taken from the learned potential. So only distortions with this cell's period were tried. The film is a bulk cell with no surfaces, which can stretch and shear out of its plane. Its strain is counted from the stress-free cell's lattice in the same functional, made cubic at its own volume, and is positive in tension. Force constants are by central differences: along all 57 directions in PBEsol, and along the soft and polar ones (13 in r²SCAN+rVV10 and 15 in the LDA) in the others, with PBEsol's between the rest. Optical permittivities and Born charges are by perturbation theory, which VASP doesn't have for meta-GGAs. So each permittivity that is labelled r²SCAN+rVV10 has that functional's structure and forces, but PBEsol's optical part and Born charges on that structure. For fields of 1 MV/cm, the atoms are relaxed at fixed strain under the field's forces on their zero-field Born charges, with the symmetry that the field leaves. Gaps are on a finer mesh through Γ. A hybrid's is for the r²SCAN+rVV10 structure, as PBEsol's gap there plus the hybrid's change from it on a coarse mesh. The dielectric-dependent hybrid is PBE0 with its share of exact exchange set to 1 over PBEsol's mean optical permittivity there. In PBEsol and the LDA the force constants and the relaxations in a field have a real-space grid twice as fine as the structure's, since the force on Zr is sensitive to it.", "definitions": "Permittivities are relative and at fixed strain, for one domain with classical ions at 0 K, and have no part from moving walls, hopping defects or carriers. a, b and c are the conventional axes of the ideal perovskite structure, as this cell deforms them. Where it shears them, values along a, b and c are along the three perpendicular directions that lie nearest to them. A mean is a third of the trace. A numerical range is for every force constant being 0.1 eV/Å² stiffer or softer, and a permittivity is given as over a value where a direction that carries a dipole is too flat to resolve. The permittivity between two fields is the change in electric displacement over the change in field, each applied to the relaxed cell. An axis's soft mode is the lowest transverse vibration that gives at least a tenth of the ions' permittivity along it, or else the one that gives most. Where several give about a tenth, a slight change in the forces can change which that is. Even with no strain, a film's plane can split equal vibrations, and so their share. A negative frequency is an imaginary one. A polar distortion is one that allows a polarisation which the ions on their ideal sites wouldn't, and may be only a dopant's off-centring. Shifts are from the nearest ideal sites, less the anions' mean shift. Their polarisation has no part from the electrons, and includes that of the atoms that move around a dopant or vacancy, which isn't ferroelectricity. Space groups hold within 0.012 Å, and coordinations are Hoppe's effective ones. A cell's framework is the bonds of the cations on Zr's sites, up to 1.3 times each one's mean length. The cell counts as its phase while it keeps most of the ideal framework's bonds, gains few others, and keeps roughly its shape, so it may be tilted, distorted, or rebuilt around a dopant.", "known_errors": ["Against measurements, where the first method is judged by marks that were set beforehand. In these checks alone, a cell with any polar distortion counts as having a 1/ε of 0, since none of the measured crystals is ferroelectric.", "1/ε of zirconates, hafnates, scandates and like perovskites at room temperature, in r²SCAN+rVV10, PBEsol and the LDA: 22 values are off by a mean 10%, 13% and 11%, or with signs −2.5%, −8% and −2.3% (mark 20%). That passes.", "1/ε between undoped oxides or their axes, in r²SCAN+rVV10, PBEsol and the LDA: 20 changes are off by 23%, 24% and 26% of their mean size (mark 50%); the sign is right in 20, 20 and 20 of 20 (mark 80%). That passes. Scored again afterwards, with each polar cell's own permittivity: 20 changes are off by 24%, 26% and 26% of their mean size; the sign is right in 20, 19 and 20 of 20.", "Anatase's soft mode under strain, with no measurement on strained rutile, in r²SCAN+rVV10, PBEsol and the LDA: 3 changes are off by 113%, 121% and 62% of their mean size (mark 50%); the sign is right in 3, 3 and 3 of 3 (mark 100%). That misses.", "The permittivity in a field has no check against measurements for such oxides.", "Undoped oxides' soft modes at room temperature, in r²SCAN+rVV10, PBEsol and the LDA: 11 values are off by a mean 17%, 27% and 15%, or with signs −14%, −27% and −9% (mark 15%). That misses.", "Lattice constants from rutile to RuO₂, IrO₂ and SnO₂, in r²SCAN+rVV10, PBEsol and the LDA: 6 changes are off by 10%, 17% and 16% of their mean size (mark 20%); the sign is right in 6, 6 and 6 of 6 (mark 100%). That passes.", "Undoped oxides' lattice constants at room temperature, in r²SCAN+rVV10, PBEsol and the LDA: 12 values are off by a mean 0.2%, 0.3% and 1.2%, or with signs −0.2%, −0.3% and −1.2% (mark 0.5%). That passes.", "Undoped oxides' optical permittivity, which for the first method is PBEsol's on its structure, in r²SCAN+rVV10, PBEsol and the LDA: 7 values are off by a mean 15%, 16% and 15%, or with signs 15%, 16% and 15% (mark 10%). That misses.", "Undoped oxides' gaps, mostly optical ones, in HSE06, the dielectric-dependent hybrid, r²SCAN+rVV10, PBEsol and the LDA: 18 values are off by a mean 8%, 6%, 29%, 42% and 40%, or with signs −2.6%, 3.0%, −29%, −42% and −40% (mark 10%); 11 changes are off by 38%, 20%, 38%, 48% and 43% of their mean size (mark 50%); the sign is right in 10, 11, 10, 9 and 10 of 11 (mark 80%). That passes.", "A ferroelectric cell's permittivity is that of one frozen domain. So a dopant or strain that makes it more polar can lower it here, and yet raise it at room temperature, by bringing the Curie point nearer. No such permittivity has a check against measurements.", "A finer k-mesh moved a soft mode's force constant by up to 0.1 eV/Å² in rutile, anatase and SrTiO₃, which is about 3% of a permittivity of 100, and 30% of one of 1,000. Equivalent axes can differ by as much. Four cases were repeated whole on finer meshes, which moved their gaps by under 1%.", "In the first 63 repeats in Quantum ESPRESSO, with other potentials, PBEsol's 1/ε differed by a median 3%. Soft crystals differed more: KTaO₃'s permittivity was about 330 here and 2,500 there, and BaO's 109 and 75.", "The learned potential slightly favours polar forms. Of the first 135 cells that were searched again from another seed, two ended lower, by 1 and 4 meV per formula unit. "], "static_permittivity_normal_to_the_film": {"r²SCAN+rVV10": 41.2, "PBEsol": 45.0}, "static_permittivity_along_a_b_c": {"r²SCAN+rVV10": [26.6, 28.9, 41.2], "PBEsol": [27.5, 31.4, 45.1]}, "mean_static_permittivity": {"r²SCAN+rVV10": 32.3, "PBEsol": 34.7}, "principal_static_permittivities": {"r²SCAN+rVV10": [25.7, 28.9, 42.1], "PBEsol": [26.9, 31.4, 45.7]}, "optical_permittivity_along_a_b_c": {"PBEsol on the r²SCAN+rVV10 structure": [4.67, 4.65, 4.7], "PBEsol": [4.67, 4.65, 4.7]}, "normal to the film": {"static_permittivity's_numerical_range": {"r²SCAN+rVV10": [40.1, 42.5], "PBEsol": [43.7, 46.5]}, "permittivity_between_fields_of_±1_MV_per_cm": {"r²SCAN+rVV10": 41.2, "PBEsol": 45.3}, "polarisation_gained_in_each_field_uC_per_cm2": {"r²SCAN+rVV10": [3.56, 3.56], "PBEsol": [3.93, 3.93]}, "energy_stored_in_each_field_J_per_cm3": {"r²SCAN+rVV10": [1.77, 1.77], "PBEsol": [1.95, 1.95]}}, "its_share_of_the_ions'_permittivity": {"r²SCAN+rVV10": [0.22, 0.19, 0.11], "PBEsol": [0.21, 0.12, 0.17]}, "the_cell's_lowest_and_highest_optical_vibration_per_cm": {"PBEsol": [91, 801]}, "gap_eV": {"r²SCAN+rVV10": 4.35, "PBEsol": 3.81, "HSE06": 5.42, "dielectric-dependent hybrid": 5.84}, "dielectric-dependent_hybrid's_share_of_exact_exchange": 0.214, "space_group": {"r²SCAN+rVV10": "P2_1/m", "PBEsol": "P2_1/m", "LDA": "P2_1/m"}, "a_b_c_A": {"r²SCAN+rVV10": [4.018, 4.018, 4.165], "PBEsol": [4.008, 4.008, 4.154]}, "angles_deg": {"r²SCAN+rVV10": [90.0, 90.2, 90.0], "PBEsol": [90.0, 90.4, 90.0]}, "volume_per_formula_unit_A3": {"r²SCAN+rVV10": 67.25, "PBEsol": 66.71}, "mean_polar_shift_of_Zr_along_a_b_c_A": {"r²SCAN+rVV10": [0.0, 0.0, 0.0], "PBEsol": [0.0, 0.0, 0.0]}, "mean_angle_at_the_anions_that_join_octahedra_deg": {"r²SCAN+rVV10": 154.8, "PBEsol": 154.1}, "as_a_film": {"normal_along_a_b_c": [0.0, 0.0, 1.0], "mean_stress_in_the_plane_GPa": {"r²SCAN+rVV10": -6.3, "PBEsol": -6.2}, "energy_over_the_stress-free_cell_meV_per_formula_unit": {"r²SCAN+rVV10": 53.8, "PBEsol": 51.2}}, "what_explains_them_in_r²SCAN+rVV10": {"by_element": {"Sr": {"mean_bond_A": 2.634, "shortest_bond_A": 2.46, "coordination": 7.6, "largest_shift_A": 0.18, "mean_PBEsol_born_charge_along_a_b_c_e": [2.48, 2.43, 2.57]}, "Zr": {"mean_bond_A": 2.083, "shortest_bond_A": 2.065, "coordination": 6.0, "largest_shift_A": 0.0, "mean_PBEsol_born_charge_along_a_b_c_e": [5.99, 6.0, 5.79]}, "O": {"largest_shift_A": 0.5, "mean_PBEsol_born_charge_along_a_b_c_e": [-2.82, -2.81, -2.79]}}, "framework's_bonds": {"ideal": 24, "lost": 0, "new": 0}, "valence_edge": {"over_the_mean_potential_at_the_oxygen_cores_eV": 121.46, "elements'_shares": {"O": 0.95}}, "conduction_edge": {"over_the_mean_potential_at_the_oxygen_cores_eV": 125.81, "elements'_shares": {"Zr": 0.84, "Sr": 0.09, "O": 0.07}}}, "changes": {"from": "perovskite SrZrO₃, as a (001) film at 0% biaxial strain", "1000 over the static permittivity normal to the film": {"r²SCAN+rVV10": -5.5, "PBEsol": -5.7, "methods_agree_on_the_sign": "yes"}, "1000 over the mean static permittivity": {"r²SCAN+rVV10": 2.1, "PBEsol": 2.1, "methods_agree_on_the_sign": "yes"}, "the permittivity between fields of ±1 MV/cm normal to the film": {"r²SCAN+rVV10": 7.5, "PBEsol": 9.3, "methods_agree_on_the_sign": "yes"}, "the gap, in eV": {"r²SCAN+rVV10": 0.06, "PBEsol": 0.05, "HSE06": 0.07, "dielectric-dependent hybrid": 0.07, "methods_agree_on_the_sign": "yes"}}, "r²SCAN+rVV10_structure": {"cell_A": [[4.0, 0.0, 4.165], [-4.036, 0.0, 4.165], [0.0, -8.036, 0.0]], "fractional_positions": {"Sr": "0.9943 0.9692 0.5000; 0.0057 0.0308 0.0000; 0.5081 0.4710 0.5000; 0.4919 0.5290 0.0000", "Zr": "0.0000 0.5000 0.7500; 0.0000 0.5000 0.2500; 0.5000 0.0000 0.7500; 0.5000 0.0000 0.2500", "O": "0.0823 0.5062 0.5000; 0.9177 0.4938 0.0000; 0.2824 0.2822 0.8001; 0.4181 0.0316 0.5000; 0.2824 0.2822 0.1999; 0.5819 0.9684 0.0000; 0.2178 0.7825 0.7856; 0.2178 0.7825 0.2144; 0.7822 0.2175 0.7144; 0.7176 0.7178 0.6999; 0.7822 0.2175 0.2856; 0.7176 0.7178 0.3001"}}, "run_times": ["a search with the learned potential PET-MAD, 2 runs (20 atoms): 46 to 70 s each on 16 vCPUs (AMD EPYC, Intel Xeon).", "PBEsol relaxation in VASP, 6 runs (20 atoms): 110 to 218 s each on 16 vCPUs (AMD EPYC, Intel Xeon).", "PBEsol forces on displaced atoms in VASP, 8 runs (20 atoms): 511 to 1,081 s each on 16 vCPUs (AMD EPYC, Intel Xeon).", "r²SCAN+rVV10 relaxation in VASP, 2 runs (20 atoms): 820 to 877 s each on 16 vCPUs (AMD EPYC, Intel Xeon).", "PBEsol permittivity and Born charges by perturbation theory in VASP, 3 runs (20 atoms): 404 to 721 s each on 16 vCPUs (AMD EPYC).", "r²SCAN+rVV10 forces on displaced atoms in VASP, 6 runs (20 atoms): 577 to 767 s each on 16 vCPUs (AMD EPYC, Intel Xeon).", "r²SCAN+rVV10 relaxation under constant forces in VASP (20 atoms): 1,192 s on 16 vCPUs (AMD EPYC).", "r²SCAN+rVV10 levels on a fine mesh in VASP (20 atoms): 458 s on 16 vCPUs (AMD EPYC).", "PBEsol relaxation under constant forces in VASP (20 atoms): 292 s on 16 vCPUs (AMD EPYC).", "PBEsol levels on a fine mesh in VASP, 3 runs (20 atoms): 193 to 408 s each on 16 vCPUs (AMD EPYC).", "LDA relaxation in VASP, 2 runs (20 atoms): 265 to 370 s each on 16 vCPUs (AMD EPYC).", "LDA forces on displaced atoms in VASP, 6 runs (20 atoms): 97 to 1,014 s each on 16 vCPUs (AMD EPYC, Intel Xeon).", "LDA permittivity and Born charges by perturbation theory in VASP (20 atoms): 454 s on 16 vCPUs (AMD EPYC).", "LDA relaxation under constant forces in VASP (20 atoms): 268 s on 16 vCPUs (Intel Xeon).", "LDA levels on a fine mesh in VASP (20 atoms): 197 s on 16 vCPUs (AMD EPYC).", "HSE06 single point in VASP, 2 runs (20 atoms): 322 to 479 s each on 32 vCPUs (AMD EPYC, Intel Xeon).", "dielectric-dependent hybrid single point in VASP (20 atoms): 458 s on 32 vCPUs (AMD EPYC)."]}